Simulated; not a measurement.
{"formula": "Ta2MnSi3", "space_group": "P6_3/mmc", "property": "magnetocrystalline anisotropy and orbital moments", "method": {"name": "r²SCAN with spin–orbit coupling, in the projected form, by second variation, summed by tetrahedra", "program": "dft", "known_error": "On 20 ferromagnetic metals in our tests, given their measured structures and orders, it had the measured easy direction for 16 and the anisotropy constant within a factor of two for 10, but another order can reverse its sign. r²SCAN has no unique form for spins that can tilt. On 60 random magnets with small cells, in the DFT code but with smearing, older PAW data and coarser k-meshes, the spin–orbit part in its multicollinear form, which we trust less, differed from the projected form's by a median of 21%, and had the other sign for 6. In the projected form, second variation came within 10% of self-consistent runs for 56 of the 58 of those that had both."}, "notes": ["With so heavy an element, second variation can be a third off a self-consistent result.", "The anisotropy is for 0 K, and includes the dipolar energy. We haven't tested the orbital moments against measurements.", "The remaining notes are on the crystal's structure and ground state.", "r²SCAN can give a metal moments that are too large, or that the real one lacks, and can choose the wrong order."], "caution": "The crystal's structure or ground state is in some doubt; see the notes after the results.", "values": {"anisotropy_constant_MJ_per_m3": -0.71, "anisotropy_energy_meV_per_magnetic_atom": -0.35, "easy_plane_at_right_angles_to": "c", "direction_is_clear_of_the_k_point_error": true, "spin_magnetisation_T": 0.15, "orbital_moments_μB": {"spins along c": {"Mn": 0.086}, "spins along a": {"Mn": 0.03}}}, "structure": {"cell": {"a": 4.916, "c": 7.589}, "sites": [["Ta", "4f", "1/3", "2/3", 0.0679], ["Mn", "2a", 0, 0, 0], ["Si", "6h", 0.8322, 0.6644, 0.25]], "relaxed_in": "r²SCAN", "starting_structure": "a calculated one from the Open Quantum Materials Database"}, "ground_state": {"method": "r²SCAN", "program": "dft", "energy_above_hull_meV_per_atom": 68, "magnetic_order": "ferromagnetic", "kind_of_order_is_decided_in_this_method": false}, "notes_on_the_results": {"notes": ["Spin–orbit coupling is added to the collinear state by second variation. In r²SCAN the spin moments within atomic spheres are Mn 1.12 μB.", "The spins lie in the plane at right angles to c. Along c they cost 0.352 meV per magnetic atom more, so K = −0.71 MJ/m³, to within about 0.07 from the k-points and how they are summed.", "In meV per magnetic atom, the energy along a less that along c is made of −0.385 from spin–orbit coupling in second variation with smearing, +0.032 from removing the smearing and +0.001 from the dipolar fields between the atoms (without a sample's shape). Half the change in each element's spin–orbit energy is Ta −0.193, Mn −0.084, Si −0.003. That splits what two elements cause together equally between them, and would add up to the first part if second order were exact.", "Orbital moments are means over a site's atoms, projected on orthogonalised (Löwdin) atomic orbitals, in second variation, and positive where parallel to the atom's spin.", "The anisotropy field 2|K|/M would be 11.5 T, but no field, magnetic hardness or energy product is given as a value where μ₀M is under 0.2 T.", "The dipolar part is summed over the spin density of the run without spin–orbit coupling. It leaves out each atom's field on itself, taking an atom to be all the points that lie nearest to it. With touching spheres as the atoms, it would be +0.000 meV per magnetic atom, in place of +0.001.", "In its projected form, r²SCAN sees the spin density only along the direction that is being tested, so a tilt of the spins away from that direction has no exchange field.", "The finest k-mesh has 8,640 points. The directions' energies are summed on it by tetrahedra, which have no smearing but converge more slowly with the k-mesh. The density, the spin and orbital moments and the elements' shares have a Gaussian smearing of 0.1 eV. The PAW data and the cutoff, of 528 eV, are the defaults of the DFT code.", "The remaining notes are on the crystal's structure and ground state.", "The magnetic order is undecided, since the lowest states are too close to rank with confidence."]}, "run_times": {"this_property": ["r²SCAN single point (12 atoms, 320 k-points, spin-polarised): 14 s on 4 vCPUs (Intel Xeon).", "NumPy and SciPy, dipolar sum over the spin density: 4 s on 4 vCPUs (Intel Xeon).", "r²SCAN single point with force-theorem magnetic anisotropy, continued from the converged state, 2 runs (12 atoms, 320 k-points, spin-polarised): 2.0 min (2,560-point k-mesh for the non-self-consistent bands) and 4.6 min (8,640-point k-mesh for the non-self-consistent bands) on 4 vCPUs (Intel Xeon).", "Together these used 28 vCPU-minutes."]}}